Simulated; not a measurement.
{"formula": "Mn5Si3", "space_group": "P6_3/mcm", "property": "relaxed structure and ground state", "method": {"name": "revPBE", "program": "dft", "in_general": "The crystal is relaxed with density functional theory in a plane-wave PAW code, using revPBE, a GGA functional, with spin. DFT starts from a learned potential's guess (PET-MAD or PET-OMat) where that lies near the starting structure, and from the starting structure too where the guess goes far. A few collinear magnetic orders are tried wherever a moment survives, and the relaxation keeps the starting symmetry unless such an order lowers it. All this is at 0 K, for perfectly ordered crystals, without zero-point energy, spin–orbit coupling, a Hubbard U or long-range dispersion forces."}, "values": {"volume_Å3_per_atom": 12.61, "density_g_per_cm3": 5.91, "formation_energy_eV_per_atom": -0.339, "band_gap_eV": 0.0, "magnetic_order": "ferromagnetic", "net_spin_moment_μB_per_formula_unit": 11.97, "largest_atomic_spin_moment_μB": 2.81}, "structure": {"cell": {"a": 6.947, "c": 4.827}, "sites": [["Mn", "4d", "1/3", "2/3", 0], ["Mn", "6g", 0.2448, 0, 0.25], ["Si", "6g", 0.6019, 0, 0.25]], "relaxed_in": "revPBE", "starting_structure": "a measured one from the Crystallography Open Database", "before_relaxation": {"space_group": "P6_3/mcm", "cell": {"a": 6.91, "c": 4.814}, "sites": [["Mn", "4d", "1/3", "2/3", 0], ["Mn", "6g", 0.2358, 0, 0.25], ["Si", "6g", 0.5992, 0, 0.25]]}}, "measured": ["Measured at an unlisted temperature: a = 6.910 Å and c = 4.814 Å (Acta Chemica Scandinavica, 1960; COD 9016260). The relaxed volume is 1.4% larger. In the measured cell, the relaxed fractional coordinates put every atom within 0.07 Å of its measured place."], "notes_on_the_results": {"notes": ["Relaxed Mn₅Si₃: space group P6_3/mcm, 16 atoms in the primitive cell, 12.61 Å³ per atom, 5.91 g/cm³", "Neighbours: Mn1 has 8 Mn (2 at 2.41 and 6 at 2.94 Å) and 6 Si at 2.45 Å. Mn2 has 5 Si (2 at 2.42, 1 at 2.48 and 2 at 2.64 Å) and 10 Mn (4 at 2.94 and 6 at 2.95 Å). Si has 9 Mn at 2.42 to 2.64 Å and 2 Si at 2.80 Å.", "Formation energy: −0.339 eV per atom, from α-Mn (space group I-43m, taken as ferrimagnetic, unlike the real metal) and Si (space group Fd-3m).", "Magnetism: ferromagnetic, with a net moment of 11.97 μB per formula unit (μ₀M = 1.383 T). The moments within atomic spheres, whose radii are about 0.4 of each atom's shortest bond and so grow with it, are Mn1 1.81, Mn2 2.81, Si −0.12 μB.", "This is the lowest state found from 16 collinear starts. On the structure relaxed from parallel spins, rougher runs with fewer k-points give the states these energies in meV per Mn, by the share of pairs that are opposed: parallel, 0; half of Mn1–Mn1 at 2.41 Å, 1/4 of Mn1–Mn2 at 2.94 Å and 1/3 of Mn2–Mn2 at 2.95 Å, +34; none of Mn1–Mn1 at 2.41 Å, 1/3 of Mn1–Mn2 at 2.94 Å and 2/3 of Mn2–Mn2 at 2.95 Å, +34. With each relaxed and with the full k-points, the best other state lies 20 meV per Mn higher. The list leaves out further states, from +38 up.", "Band gap (revPBE): none, so it is a metal. The density of states at the Fermi level, averaged over about 0.1 eV, is 0.69 per eV per atom. Its spin polarisation is 13%, in favour of the minority spin."]}, "run_times": {"this_calculation": ["revPBE single point, 11 runs (16 atoms): from 5 s (200 k-points, light settings) to 52 s (490 k-points, spin-polarised) on 4 vCPUs, summing to 3.1 min.", "revPBE single point, 4 runs (spin-polarised): from 9 s (16 atoms, 175 k-points, light settings) to 21 s (32 atoms, 245 k-points) on 16 vCPUs (AMD EPYC), summing to 55 s.", "revPBE relaxation, 4 runs (spin-polarised): from 18 s (16 atoms, 216 k-points, 7 steps) to 54 s (32 atoms, 108 k-points, 10 steps) on 16 vCPUs, summing to 2.0 min.", "revPBE relaxation (16 atoms, 216 k-points, 7 steps): 14 s on 4 vCPUs (AMD EPYC).", "revPBE single point, 3 runs (16 atoms, spin-polarised, light settings): from 41 s (175 k-points) to 2.2 min (200 k-points) on 4 vCPUs, summing to 3.8 min.", "revPBE single point, 2 runs (spin-polarised, light settings): 19 s (32 atoms, 100 k-points) and 5.2 min (16 atoms, 200 k-points) on 16 vCPUs.", "revPBE single point (32 atoms, 144 k-points, spin-polarised, light settings): 38 min on 32 vCPUs (Intel Xeon).", "revPBE single point, with its SCF unconverged (32 atoms, 144 k-points, spin-polarised, light settings): 3.8 min on 16 vCPUs (AMD EPYC).", "revPBE single point with band energies (16 atoms, 490 k-points, bands at 120 k-points, spin-polarised): 13 s on 16 vCPUs (AMD EPYC).", "Together these used 24 vCPU-hours."]}}